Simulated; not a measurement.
{"formula": "K2ThP2", "space_group": "P-3m1", "property": "refractive index and optical absorption", "method": {"name": "r²SCAN+rVV10 by independent particles, moved to HSE06's gap, without excitons, local fields, phonons or spin–orbit coupling", "program": "dft", "known_error": "In our tests on 54 crystals with direct gaps over 1.2 eV, it missed the refractive index measured below the gap by 3% on average, while Abbe numbers were about a quarter too high, and absorption near the edge was often only half the measured."}, "notes": ["Local fields would lower the index and the absorption most for light polarised perpendicular to its layers. In our tests on four layered semiconductors, that index less the one within the layers was 0.2 to 0.6 too high, so a large birefringence may be half the real one, and a small one many times too small or of the wrong sign.", "The onsets share the error of HSE06's gap. In our tests on 150 semiconductors to which it gave 1 to 4 eV, HSE06 missed the measured gap by 0.3 eV on average, and was up to about 1 eV too narrow in ionic ones.", "Coordinates of k are in the reciprocal axes of the conventional cell.", "The remaining notes are on the crystal's structure and ground state.", "The gap in r²SCAN+rVV10 is typically 20 to 30% too narrow, by our tests."], "caution": "The crystal's structure or ground state is in some doubt; see the notes after the results.", "structure": {"cell": {"a": 4.479, "c": 8.462}, "sites": [["K", "2d", "1/3", "2/3", 0.3744], ["Th", "1a", 0, 0, 0], ["P", "2d", "1/3", "2/3", 0.8259]], "relaxed_in": "r²SCAN+rVV10", "starting_structure": "a calculated one from the Alexandria database"}, "values": {"refractive_index_at_long_wavelengths": 2.81, "electronic_permittivity": 7.91, "refractive_index_at_589_nm": 3.94, "refractive_index_at_589_nm_by_polarisation": {"across c": 4.22, "along c": 3.37}, "birefringence_at_long_wavelengths": 0.253, "birefringence_at_589_nm": 0.852, "abbe_number": null, "onset_of_direct_absorption_at_1_per_μm_eV": 1.93, "onset_above_band_gap_eV": 0.19, "onset_of_direct_absorption_at_10_per_μm_eV": 2.03, "direct_absorption_at_589_nm_per_μm": 16, "efficiency_of_an_ideal_solar_cell_0.5_μm_thick_by_direct_absorption_percent": 21.3}, "ground_state": {"method": "r²SCAN+rVV10", "program": "dft", "energy_above_hull_meV_per_atom": 61, "magnetic_order": "none"}, "notes_on_the_results": {"notes": ["Every transition is moved up by 0.38 eV, which makes the least direct gap 1.93 eV, as in HSE06. The band gap in HSE06 is 1.74 eV, and without phonons nothing is absorbed between the two.", "The transition across r²SCAN+rVV10's least direct gap, at a point near k = (0, 0.3, 0.47), is weak: its Kane energy 2|p|²/m is 0.55 eV, as a mean over polarisations (0.77 across c and 0.11 along c). The first transition at that point whose mean Kane energy is 1 eV or more lies 1.04 eV higher. But absorption is strong just above that gap, so the transition across the least direct gap doesn't describe the edge.", "The polarisations' onsets lie close together: their spread, from where one reaches 1 per μm to where all do, is 0.02 eV.", "Up to 9 eV, the mean ε₂, smoothed by 0.1 eV, has peaks of 9.6 at 2.4 eV, 12 at 3.1 eV, 7.7 at 5.8 eV and 5.8 at 7.2 eV.", "Light of 589 nm lies above the direct gap, so the index there is the real part of a complex one, which we haven't tested and which can change fast with the wavelength. The mean index doesn't rise from 656 nm to 486, where it is 3.65 and 2.74, so it has no Abbe number.", "Sunlight (AM1.5G) offers 21.2 mA/cm² above the band gap of 1.74 eV, of which a film 500 nm thick on a mirror, with no reflection at its front, absorbs 16.1 by direct transitions. With only the radiative loss of a perfect absorber with that gap, a film's efficiency would be 21.3%.", "Spin–orbit coupling, which is left out, narrows the band gap by 0.07 eV, but hardly changes the least direct one.", "The remaining notes are on the crystal's structure and ground state.", "The crystal's relaxation moved far from the starting structure."]}, "run_times": {"this_property": ["HSE06 single point with band energies (5 atoms, 144 k-points, bands at 2 k-points): 23 s on 16 vCPUs (Intel Xeon).", "r²SCAN+rVV10 single point with independent-particle optics (5 atoms, 196 k-points, 59 bands, k·p interpolation between the k-points): 35 s on 4 vCPUs (Intel Xeon).", "r²SCAN+rVV10 single point with independent-particle optics (5 atoms, 196 k-points, 1 k-point for the optics, 23 empty bands): 20 s on 4 vCPUs (Intel Xeon).", "Together these used 9.8 vCPU-minutes."]}}